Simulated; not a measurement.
{"formula": "Hf3ZrO8", "space_group": "P1", "property": "point defect", "of": {"defect": "interstitial H"}, "method": {"name": "r²SCAN supercell at one k-point, searched from several starting structures in PBEsol, corrected for its size, and set against HSE06's band edges", "program": "VASP 6.6.1, with our DFT code for the band edges and the permittivity, and pydefect 0.10.1 for the correction", "known_error": "Hydrogen's levels were 0.07 eV from measured ones on average in eight semiconductors, though in wide gaps it came out deep where a shallow state is also seen; formation energies were 0.5 eV off for Schottky and Frenkel pairs, nearly all in halides, and a like calculation of neutral oxygen vacancies was 0.8 eV off."}, "notes": ["Charges from +1 to −1 were calculated, in a supercell of 96 atoms whose images lie 10.5 Å apart. There, at one mean-value k-point, away from Γ, VASP relaxed eleven defect structures with PBEsol, and then, with r²SCAN, the best at each charge that the defect held. A relaxation stops, often at its first step in the second functional, once it is predicted to gain under 4 meV more in the first or 8 meV in the second, and that gain is counted. One that runs out of steps may have up to 50 meV left. The size correction (after Kumagai and Oba) uses a static permittivity of 20 to 25 by axis.", "Only its likeliest places were calculated, so a lower one may have been missed. Only the nearest neighbours are listed, so longer bonds may be left out. HSE06 often makes so wide a gap too narrow, by a few tenths of an eV or, in the widest, by over 2 eV, so levels may lie further from one edge or both than is given, and one just inside the true gap may be missed. The edges' error also passes into the formation energies of charged states, and of those with a shallow or localised carrier.", "The remaining notes are on the crystal's structure and ground state.", "The gap in r²SCAN is typically 20 to 30% too narrow, by our tests."], "caution": "Some of these results are doubtful; see the notes after them.", "values": {"host_band_gap_eV": 5.78, "stable_charges": [1, -1], "transition_levels": [{"charges": "+1/-1", "above_valence_band_eV": 3.86, "below_conduction_band_eV": 1.92}], "formation_energy_with_fermi_level_at_valence_band_top_eV": {"+1": -1.78, "-1": 5.94}, "formation_energy_with_fermi_level_in_mid_gap_eV": 1.11, "growth_for_these_energies": {"favours_the_defect": "most", "chemical_potentials_from_elements_at_0_K_eV": {"H": -0.71}, "in_equilibrium_with": ["H₂ gas at 1000 K and 1 bar"]}}, "structure": {"cell": {"a": 5.041, "b": 5.069, "c": 5.256, "alpha": 90.09, "beta": 90.01, "gamma": 90.15}, "sites": [["Hf", "1a", 0, 0, 0], ["Hf", "1a", 0, 0.5007, 0.4353], ["Hf", "1a", 0.5346, 0.5004, 0.9356], ["Zr", "1a", 0.5329, 0.0008, 0.4989], ["O", "1a", 0.1954, 0.1417, 0.3358], ["O", "1a", 0.2008, 0.6429, 0.1035], ["O", "1a", 0.3369, 0.1406, 0.8374], ["O", "1a", 0.3373, 0.6371, 0.6027], ["O", "1a", 0.7301, 0.2514, 0.1981], ["O", "1a", 0.7312, 0.7498, 0.2353], ["O", "1a", 0.8069, 0.2504, 0.7001], ["O", "1a", 0.8076, 0.7491, 0.7367]], "relaxed_in": "r²SCAN", "starting_structure": "an ordered model of a disordered alloy, made by putting other elements into a structure from the Materials Project or the Crystallography Open Database and relaxing it with the learned potential PET-OMat"}, "ground_state": {"method": "r²SCAN", "program": "our DFT code", "energy_above_hull_meV_per_atom": 20, "magnetic_order": "none"}, "repeats": [{"of": "the study of a defect", "report": ["With r²SCAN, our DFT code recomputed the charge states that are stable or nearly so, on VASP's structures, with its own PAW files and elemental energies. The conditions of growth, the permittivity and HSE06's shift of the band edges weren't recomputed. Our DFT code's orbitals weren't examined, so VASP's runs decide which states count, and which of them move with a band edge. VASP's values are in brackets. Counting from the valence-band top, it has (+1/−1) at 3.90 eV (3.86 eV). The defect's formation energy in mid-gap is 1.05 eV (1.11 eV), and its cost as H⁺ at the valence-band top is −1.84 eV (−1.78 eV).", "The repeat doesn't remove any doubt that the notes give."], "run_times": {"this_calculation": ["Our DFT code, r²SCAN single point, 5 runs (1 k-point): from 27 s (96 atoms) to 74 s (97 atoms, spin-polarised) on 4 vCPUs (AMD EPYC), summing to 3.6 min.", "pydefect, finite-size charge corrections, 3 runs: 3 to 4 s each on 4 vCPUs (AMD EPYC), summing to 10 s.", "Our DFT code, r²SCAN single point with band energies, 2 runs (12 atoms, 128 k-points): 20 s (bands at 26 k-points) and 24 s (bands at 18 k-points) on 4 vCPUs (AMD EPYC).", "Together these used 18 vCPU-minutes."]}}], "notes_on_the_results": {"notes": ["Aligned by the mean electrostatic potential, HSE06's valence-band top lies 0.72 eV below r²SCAN's, and its conduction-band bottom 0.43 eV above r²SCAN's, whose gap is 4.63 eV with the supercell's settings. These values leave out spin–orbit coupling, which narrows the ground state's gap by 0.03 eV. Unless it is said below, a deep level stays put while those edges move, so its depth changes by that edge's shift.", "The level (+1/−1) takes more than one electron at once (negative U), and there the charge 0 lies 1.15 eV higher with its electron self-trapped (and its self-interaction taken out).", "At a charge of +1, it has 1 O at 0.99 Å. At a charge of −1, it has 1 Zr at 1.92 Å, 1 Hf at 2.01 Å and 4 O at 2.10 to 2.30 Å.", "These further numbers aren't settled. The distortion that traps the electron costs 2.53 eV, so that its light would peak at 2.48 eV.", "With the Fermi level at the valence-band top, the formation energy is 3.22 eV at a charge of 0. By these runs that charge is never stable.", "H₂ is taken as no richer than at 1000 K and 1 bar, and all else is at 0 K. Steam and hydrogen's other gaseous compounds are counted only as solids at 0 K, so in a crystal that hydrogen reduces easily the true formation energy is higher. With the Fermi level less than 1.78 eV above the valence-band top its energy is below zero, so it would form until it had pushed the Fermi level back."]}, "run_times": {"this_property": ["Our DFT code, r²SCAN single point (12 atoms, 90 k-points): 11 s on 4 vCPUs (AMD EPYC).", "Our DFT code, HSE06 single point with band energies (12 atoms, 36 k-points, bands at 2 k-points): 37 s on 16 vCPUs (AMD EPYC).", "Our DFT code, r²SCAN single point with band energies (12 atoms, 128 k-points, bands at 4 k-points): 13 s on 4 vCPUs (AMD EPYC).", "Our DFT code, r²SCAN DFPT Γ-point phonons, permittivity and Born charges with their ground state (12 atoms, 90 k-points, 90-point k-mesh for the density and further k-points of its own for the field's response): 76 s on 16 vCPUs (Intel Xeon).", "pydefect, finite-size charge corrections, 19 runs: 2 to 5 s each on 4 vCPUs (AMD EPYC), summing to 53 s.", "Its runs, timed or not, include those on the perfect crystal, and any on an element, but not those behind its hull of competing phases."]}}